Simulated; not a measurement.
{"formula": "CuTi2S4", "space_group": "Fd-3m", "property": "magnetic moments under pressure", "method": {"name": "r²SCAN, from cells of slightly less and more volume with the shape and atoms relaxed, at 0 K", "program": "dft", "known_error": "In our tests of r²SCAN on three strongly magnetic metals, the net moment's fall with pressure was within 12% of the measured one in two of them, but three times too small in YFe₂, and in 29 crystals whose d ln m/d ln V was 1 or more, another meta-GGA found no magnetic order in half, and typically differed by a factor of two in the rest."}, "notes": ["The remaining notes are on the crystal's structure and ground state.", "Without a U, r²SCAN can turn an insulating sulfide or selenide with moments into a metal, as r²SCAN did GaV₄S₈ in our tests, though most such metals had no gap in HSE06 either."], "caution": "The crystal's structure or ground state is in some doubt; see the notes after the results.", "values": {"log_moment_slope_with_log_volume": 3.55, "hydrostatic_bulk_modulus_GPa": 100}, "structure": {"origin_choice": 2, "cell": {"a": 9.982}, "sites": [["Cu", "8a", 0.125, 0.125, 0.125], ["Ti", "16d", 0.5, 0.5, 0.5], ["S", "32e", 0.2547, 0.2547, 0.2547]], "relaxed_in": "r²SCAN", "starting_structure": "a measured one from the Crystallography Open Database"}, "ground_state": {"method": "r²SCAN", "program": "dft", "energy_above_hull_meV_per_atom": 0, "magnetic_order": "ferromagnetic"}, "notes_on_the_results": {"notes": ["With 2% less and more volume (steps of 0.02 in ln V), and the shape and atoms relaxed, in the same magnetic order, the pressure changes by +2.11 and −1.89 GPa, which is a bulk modulus of 100 GPa.", "The integral of the spin density's size, which is 0.14 μB per atom, changes by −5.63% when squeezed and by +8.58% when stretched, so d ln m/d ln V is 3.55. The net moment changes by −0.032 and +0.055 μB per formula unit.", "The remaining notes are on the crystal's structure and ground state.", "Only estimates put some other structures of this formula higher, so one may still be lower. They rest partly on a stored DFT result in the DFT code's r²SCAN+rVV10, shifted by a fit to the scale of the DFT code's r²SCAN, and partly on a structure that a learned potential relaxed, and DFT didn't.", "DFT often gives a metal weak moments that the real one lacks, so this one's may not be real."]}, "run_times": {"this_property": ["r²SCAN relaxation in a fixed cell, 3 runs (14 atoms, 7×7×7 k-mesh, spin-polarised): from 10 s (1 step) to 16 s (3 steps) on 16 vCPUs (AMD EPYC), summing to 41 s."]}}